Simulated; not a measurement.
{"title": "CH₃F breaking its C–F bond, on bare NiSi(010), in the setting Pnma, whose b is the shortest axis", "sort": "an etchant's dissociation", "process": "chemical etching, by neutral molecules or atoms in a vacuum, with no ions, light or solvent", "equation": "the surface + CH₃F(g) → CH₃ (on 2 Ni) + F (on 1 Si)", "notation": "A star marks an atom that is bound to the rest of the solid, a dot a dangling bond, and (g) one molecule or atom in the gas.", "surface": "bare NiSi(010), in the setting Pnma, whose b is the shortest axis.", "molecules": ["CH₃F, fluoromethane"], "series": [{"series": "A molecule breaks one of its bonds on a bare surface (the surface: bare NiSi(010), in the setting Pnma, whose b is the shortest axis)", "what_changes": "the etchant", "here": "CH₃F"}, {"series": "A molecule breaks one of its bonds on a bare surface (the etchant: CH₃F)", "what_changes": "the surface and its site", "here": "bare NiSi(010), in the setting Pnma, whose b is the shortest axis"}], "method": {"slab": "The slab was cut from the bulk crystal, with 5 atomic layers. The lowest 2 are held at the bulk's places. For this record DFT relaxed all but the 32 held atoms of the slab's 80 (Ni₄₀Si₄₀), in a periodic cell of 10.18 by 11.09 Å at 90° (1.13 nm²) that is 22.5 Å high.", "dft": "Plane-wave PAW DFT, with a cutoff of 570 eV (around which the plane waves fade out), a 3×3 mesh of k-points shifted from Γ by 0.5 and 0.5 of a step, Gaussian smearing of 0.2 eV and a dipole correction. Each gas is one molecule in a box, at the same cutoff. Structures were converged on r²SCAN+rVV10's own forces, to 0.03 eV/Å unless a doubt says otherwise, by our optimiser, in which a learned potential only chooses the next point. Each energy is then a single point with a search for lower electronic states, magnetic ones included. The values in rev-vdW-DF2 and RPBE are such single points on r²SCAN+rVV10's structures, and not those methods' own minima or saddles. RPBE has no dispersion term, so can put a state that dispersion binds, as it does a large adsorbed molecule, far too high.", "search": "Paths were searched with the potential PET-MAD (PET-MAD-S 1.6, learned from r²SCAN without spin), with D3(BJ) added. From 16 choices of reacting atoms it relaxed 107 poses with the bonds half made, tried to climb from 16 of them to saddles, and drove the bonds from 10 other starts, and found 12 paths, repeats included. The choices were of these sorts: with only F drawn to Si; with only F drawn to Ni; with F drawn to Ni and C to Si; with F drawn to Si and C to Ni; with F drawn to Si and C to Si; with F drawn to Ni and C to Ni. 3 of the lowest paths were then tried in DFT. The record gives one that runs downhill from the gas if there is one, and otherwise the lowest, preferring those without side reactions. Each saddle has a negative curvature in DFT, and was followed down on both sides. A lower path, or another reaction altogether, may exist. Any barrier between the gas and the path's start wasn't searched for in DFT. Beside those counts, a second search from 40 new starts, with another learned potential, offered DFT no further path. The lowest product was sought from poses of the whole gas, and then by 404 relaxations in another learned potential, with the fragments set down at random sites or as in like cases' products. DFT relaxed 4 of the forms that those searches gave. The times that are listed leave out those searches' runs on the potentials.", "zero_point_terms": "They are harmonic, from the vibrations of 11 atoms at and around the reacting bonds, with all the others held.", "warnings": "The optimiser's points go through the program's interface for dynamics, which can warn of a trajectory's energy whenever the search jumps to an unrelated structure. A real change of electronic state at a given structure shows against its single point, and is then listed as a doubt."}, "known_errors": ["This sort of step hasn't been checked against measurements. Where 17 saddles from the same search were set against experiments, mostly for small molecules on silicon and metals, r²SCAN+rVV10's energy from the gas was off by 0.38 eV on average (70% of their mean size), and too low in 16. In a related check of 14 measured bonds of H, O, Cl and I atoms to metals, r²SCAN+rVV10 overbound by a mean 12% (28% in the four with a halogen), where RPBE erred by 5%.", "In a random 44 steps with a whole barrier, a harder search from another seed moved that by a mean 0.04 eV (3%), and lowered no highest saddle by over 0.05 eV, but in two it found only a barrier 0.3 or 0.5 eV (5 or 48%) higher. Of eight with a partial or stray path, it lowered one by 1.05 eV (75% of those barriers' mean). Of 11 with no barrier, it gave a saddle in one. ", "Energies are electronic ones, extrapolated to no smearing, with no zero-point, thermal or entropy terms and no spin–orbit coupling. They hold for this slab and coverage, and the slab's size wasn't varied for this case."], "reacting_bonds": {"mechanism_searched": "One C–F bond parts. The halves were drawn towards open atoms of the surface, but are free to end anywhere, or to part further.", "site_and_mechanism": "with only F drawn to Si", "bonds_to_break": ["F85–C81"], "pairs_that_the_search_drew_together": ["Si73–F85"]}, "outcome": "One saddle was found on the path. The lowest product found with no other bond of the gas parted is CH₃ (on 1 Si) + F (on 1 Si).", "values": [{"quantity": "barrier", "definition": "The energy of the saddle less that of the adsorbed complex. The path itself starts 0.07 eV above the latter, and no barrier between those two was calculated.", "eV": {"r²SCAN+rVV10": 0.55, "rev-vdW-DF2": 0.49, "RPBE": 0.65}, "agreement": "The slab's 2 methods with dispersion span 0.06 eV, or 11% of r²SCAN+rVV10's value.", "zero_point_term_to_add_eV": {"r²SCAN+rVV10": -0.08}}, {"quantity": "saddle's energy from the gas", "definition": "The energy of the saddle less that of the reactants apart. It's negative where the saddle lies below the gas's level.", "eV": {"r²SCAN+rVV10": 0.19, "rev-vdW-DF2": 0.27, "RPBE": 0.79}, "agreement": "The slab's 2 methods with dispersion agree on the sign, and span 0.08 eV, or 42% of r²SCAN+rVV10's value. RPBE, without dispersion, has the same sign as r²SCAN+rVV10.", "zero_point_term_to_add_eV": {"r²SCAN+rVV10": -0.04}}, {"quantity": "reverse barrier", "definition": "The energy of the saddle less that of the path's end.", "eV": {"r²SCAN+rVV10": 2.44, "rev-vdW-DF2": 2.22, "RPBE": 2.13}, "agreement": "The slab's 2 methods with dispersion span 0.22 eV, or 9% of r²SCAN+rVV10's value.", "zero_point_term_to_add_eV": {"r²SCAN+rVV10": 0.0}}, {"quantity": "largest rise", "definition": "Each method's own largest rise from one state to a later one, between the reactants and the products, among the states that it calculated. In r²SCAN+rVV10 it's from the adsorbed complex to the saddle.", "eV": {"r²SCAN+rVV10": 0.55, "rev-vdW-DF2": 0.49, "RPBE": 0.79}, "agreement": "The slab's 2 methods with dispersion span 0.06 eV, or 11% of r²SCAN+rVV10's value.", "zero_point_term_to_add_eV": {"r²SCAN+rVV10": -0.08}}, {"quantity": "adsorption energy", "definition": "The energy of the adsorbed complex less that of the reactants apart. It's negative where the gas binds, before it reacts. Only places near the reacting sites were searched.", "eV": {"r²SCAN+rVV10": -0.36, "rev-vdW-DF2": -0.22, "RPBE": 0.14}, "agreement": "The slab's 2 methods with dispersion agree on the sign, and span 0.14 eV, or 39% of r²SCAN+rVV10's value. RPBE, without dispersion, has the opposite sign to r²SCAN+rVV10.", "zero_point_term_to_add_eV": {"r²SCAN+rVV10": 0.04}}, {"quantity": "reaction energy", "definition": "The energy of the path's end less that of the reactants apart. It's negative where the step releases energy. The product is the minimum in which this path ends, and may not be the lowest.", "eV": {"r²SCAN+rVV10": -2.25, "rev-vdW-DF2": -1.95, "RPBE": -1.34}, "agreement": "The slab's 2 methods with dispersion agree on the sign, and span 0.30 eV, or 13% of r²SCAN+rVV10's value. RPBE, without dispersion, has the same sign as r²SCAN+rVV10.", "zero_point_term_to_add_eV": {"r²SCAN+rVV10": -0.05}}, {"quantity": "reaction energy to the lowest product found", "definition": "The energy of the same bond's splitting, to the lowest product found, which DFT met as it tried other paths and adsorbed forms, and relaxed again. No path to that product was calculated. This case's series take this value. In it C81 is bonded to H83, H82, H84 and Si77; F85 is bonded to Si73.", "eV": {"r²SCAN+rVV10": -3.57, "rev-vdW-DF2": -3.14, "RPBE": -2.63}, "agreement": "The slab's 2 methods with dispersion agree on the sign, and span 0.43 eV, or 12% of r²SCAN+rVV10's value. RPBE, without dispersion, has the same sign as r²SCAN+rVV10."}], "rate_constants": {"about": "log₁₀ of rates in s⁻¹ over one saddle at one site, by harmonic transition-state theory. Each takes its method's energies, and r²SCAN+rVV10's quantum vibrations of the atoms that the zero-point terms cover, with those under 50 cm⁻¹ raised to that. The spread is that of the methods with dispersion. It isn't the whole error, since tunnelling, other paths, anharmonic motion and the other atoms' entropy are left out. None is given where a barrier is too low for the theory, or from a molecule that the method binds by under 3kT. They haven't been checked against measurements, and aren't rates of growth or etching.", "tables": [{"of": "From the gas over the saddle. It's for a free site and an ideal gas at 1 Torr, and holds while adsorbed molecules mostly desorb again. None is given where they would mostly fill the site.", "rates": [{"celsius": 25, "log10_per_second": {"r²SCAN+rVV10": -0.6, "rev-vdW-DF2": -1.9, "RPBE": -10.7}, "spread_in_decades": 1.3}, {"celsius": 250, "log10_per_second": {"r²SCAN+rVV10": 0.8, "rev-vdW-DF2": 0.1, "RPBE": -4.9}, "spread_in_decades": 0.7}, {"celsius": 600, "log10_per_second": {"r²SCAN+rVV10": 1.9, "rev-vdW-DF2": 1.4, "RPBE": -1.6}, "spread_in_decades": 0.5}]}, {"of": "From the adsorbed complex over the saddle. The molecule can desorb instead, so this doesn't rank gases by how readily they react.", "rates": [{"celsius": 25, "log10_per_second": {"r²SCAN+rVV10": 4.2, "rev-vdW-DF2": 5.1, "RPBE": null}, "spread_in_decades": 0.9}, {"celsius": 250, "log10_per_second": {"r²SCAN+rVV10": 7.7, "rev-vdW-DF2": 8.2, "RPBE": null}, "spread_in_decades": 0.5}, {"celsius": 600, "log10_per_second": {"r²SCAN+rVV10": 9.7, "rev-vdW-DF2": null, "RPBE": null}}]}, {"of": "Backwards from the path's end over the saddle.", "rates": [{"celsius": 25, "log10_per_second": {"r²SCAN+rVV10": -28.0, "rev-vdW-DF2": -24.3, "RPBE": -22.8}, "spread_in_decades": 3.7}, {"celsius": 250, "log10_per_second": {"r²SCAN+rVV10": -10.1, "rev-vdW-DF2": -8.0, "RPBE": -7.1}, "spread_in_decades": 2.1}, {"celsius": 600, "log10_per_second": {"r²SCAN+rVV10": -0.6, "rev-vdW-DF2": 0.7, "RPBE": 1.2}, "spread_in_decades": 1.3}]}]}, "states": {"about": "All of these are r²SCAN+rVV10's, unless a key names another method. An atom's number is its place in the cell, and a bonded neighbour is any atom within about 1.3 times the sum of the covalent radii, which at a saddle can be a mere contact. Energies count from the surface before the step, with any arriving gas far away. An imaginary wavenumber is from DFT's curvature along a direction that the optimiser's model gave, so its size is a lower limit. Stiff vibrations are the harmonic ones above 1300 cm⁻¹, of the atoms around the reacting bonds alone. Bader's charges are left out where their basins were doubtful, and on a slab with covalent bonds between like atoms, where their signs can mislead. Löwdin's are on another scale, and are too positive by the electrons that their orbitals miss, as their mean shows. Where a molecule has no bound empty level, its LUMO is a state of its box. The dipole is the whole cell's, and is positive where its positive end is on top.", "in_order": [{"state": "the surface before the step", "is": "a minimum", "bonded_neighbours_Å": {"Si73": "Ni71 2.22, Ni65 2.34, Ni53 2.36, Ni49 2.36, Si61 2.46"}, "loewdin_charges_e": {"Si73": -0.29, "mean of all atoms": 0.12}, "work_function_eV": 4.78, "dipole_e_Å": 0.1}, {"state": "the arriving gas", "is": "a molecule of CH₃F", "lengths_Å": {"F85–C81": 1.39}, "stiff_vibrations_per_cm": [1481, 1491, 1491, 3025, 3110, 3112], "bonded_neighbours_Å": {"C81": "H83 1.09, H84 1.09, H82 1.09, F85 1.39", "F85": "C81 1.39"}, "loewdin_charges_e": {"C81": -0.08, "F85": -0.31, "mean of all atoms": 0.05}, "homo_lumo_gap_eV": {"r²SCAN+rVV10": 8.36}}, {"state": "the adsorbed complex", "is": "a minimum off the path, the lowest that was found with the gas whole, which may lie at another site", "energy_eV": -0.36, "lengths_Å": {"F85–C81": 1.41, "F85–Ni66": 2.28, "C81–Ni66": 3.16}, "stiff_vibrations_per_cm": [1466, 1477, 1481, 3039, 3133, 3145], "bonded_neighbours_Å": {"Ni66": "Si62 2.21, Si77 2.25, Si58 2.28, Si74 2.35", "C81": "H83 1.09, H82 1.09, H84 1.09, F85 1.41", "F85": "C81 1.41"}, "loewdin_charges_e": {"Ni66": 0.57, "C81": -0.1, "F85": -0.3, "mean of all atoms": 0.12}, "work_function_eV": 4.15, "dipole_e_Å": 0.5}, {"state": "the path's start", "is": "a minimum", "energy_eV": -0.28, "lengths_Å": {"F85–C81": 1.41, "Si73–F85": 2.52}}, {"state": "the saddle", "is": "a saddle", "energy_eV": 0.19, "lengths_Å": {"F85–C81": 1.77, "Si73–F85": 1.76}, "imaginary_wavenumber_per_cm": 888, "stiff_vibrations_per_cm": [1407, 1414, 3077, 3247, 3276], "bonded_neighbours_Å": {"Si73": "F85 1.76, Ni71 2.24, Ni49 2.34, Ni65 2.37, Ni53 2.40, Si61 2.46", "C81": "H82 1.08, H83 1.08, H84 1.08, F85 1.77", "F85": "Si73 1.76, C81 1.77"}, "loewdin_charges_e": {"Si73": 0.08, "C81": -0.21, "F85": -0.34, "mean of all atoms": 0.12}, "work_function_eV": 4.07, "dipole_e_Å": 0.55}, {"state": "the path's end", "is": "a minimum", "energy_eV": -2.25, "lengths_Å": {"F85–C81": 2.97, "Si73–F85": 1.61}, "stiff_vibrations_per_cm": [1393, 1429, 2941, 3046, 3145], "bonded_neighbours_Å": {"Si73": "F85 1.61, Ni71 2.25, Ni49 2.32, Ni53 2.38, Ni65 2.48, Si61 2.54", "C81": "H82 1.09, H84 1.09, H83 1.10, Ni69 2.06, Ni65 2.20", "F85": "Si73 1.61"}, "loewdin_charges_e": {"Si73": 0.31, "C81": -0.8, "F85": -0.47, "mean of all atoms": 0.12}, "work_function_eV": 4.74, "dipole_e_Å": 0.13, "other_bonds_since_the_reactants": "Ni65–C81 and Ni69–C81 formed"}]}, "structures": {"about": "Positions in Å of the reacting groups and the atoms that hold them, with the vacuum along +z. The minima and saddles are r²SCAN+rVV10's. The slab is periodic in its plane, so two bonded atoms may be printed a cell apart.", "the path's start": "Ni49 -0.02 1.66 11.27; Ni53 2.54 1.09 11.23; Si61 3.52 3.31 11.17; Ni65 2.47 4.94 12.48; Ni69 4.98 4.20 12.62; Ni71 -0.13 4.21 12.60; Si73 1.56 2.79 12.53; C81 3.22 2.68 15.51; H82 3.18 2.36 16.55; H83 3.02 3.74 15.40; H84 4.17 2.41 15.05; F85 2.20 1.98 14.82", "the saddle": "Ni49 0.00 1.66 11.29; Ni53 2.54 1.09 11.21; Si61 3.48 3.28 11.19; Ni65 2.45 4.93 12.47; Ni69 4.97 4.19 12.59; Ni71 -0.12 4.20 12.58; Si73 1.57 2.74 12.65; C81 3.28 2.60 15.28; H82 3.03 1.98 16.14; H83 3.08 3.66 15.35; H84 4.09 2.28 14.64; F85 1.90 2.13 14.27", "the path's end": "Ni49 -0.01 1.68 11.26; Ni53 2.56 1.10 11.18; Si61 3.50 3.32 11.21; Ni65 2.54 4.92 12.63; Ni69 4.91 4.33 12.79; Ni71 -0.13 4.16 12.58; Si73 1.55 2.65 12.68; C81 3.67 4.36 14.44; H82 3.69 3.31 14.73; H83 2.68 4.76 14.71; H84 4.39 4.95 15.00; F85 1.82 2.06 14.16"}, "notes_on_the_results": {"doubts": ["This five-layer slab takes a (1×2) distortion of up to 0.5 Å, which is calculated and not a measured one, and an adsorbate can change it."]}, "run_times": ["search for the step's paths with the learned potential PET-MAD and D3(BJ) (85 atoms): 2,601 s on 16 vCPUs (AMD EPYC).", "starts for a second search with the learned potential PET-MAD and D3(BJ) (85 atoms): 430 s on 8 vCPUs (AMD EPYC).", "searches for saddles and their ends with a learned potential, and not DFT (85 atoms): 91 s on one shared H100.", "r²SCAN+rVV10 relaxation, with the learned potential PET-MAD choosing the steps, 9 runs (80 to 85 atoms): 96 to 461 s each on 16 vCPUs (AMD EPYC, AMD EPYC 9755, Intel Xeon, Intel Xeon 6975P-C).", "r²SCAN+rVV10 single point, with a search for lower electronic states, 15 runs (80 to 85 atoms): 376 to 1,505 s each on 16 vCPUs (AMD EPYC, AMD EPYC 9755, Intel Xeon, Intel Xeon 6975P-C).", "r²SCAN+rVV10 relaxation of a molecule in the DFT code, with the learned potential PET-MAD choosing the steps (5 atoms): 12 s on 8 vCPUs (AMD EPYC).", "r²SCAN+rVV10 single point of a molecule in the DFT code, with a search for lower electronic states (5 atoms): 22 s on 8 vCPUs (AMD EPYC).", "r²SCAN+rVV10 search for saddles and their ends in the DFT code, with the learned potential PET-MAD choosing the steps, 2 runs (85 atoms): 5,745 to 5,956 s each on 16 vCPUs (AMD EPYC, Intel Xeon).", "rev-vdW-DF2 single point, with a search for lower electronic states, 2 runs (80 to 85 atoms): 204 to 384 s each on 16 vCPUs (AMD EPYC, Intel Xeon).", "RPBE single point, with a search for lower electronic states, 2 runs (80 to 85 atoms): 215 to 419 s each on 16 vCPUs (AMD EPYC).", "rev-vdW-DF2 single point of a molecule in the DFT code, with a search for lower electronic states (5 atoms): 15 s on 8 vCPUs (AMD EPYC).", "RPBE single point of a molecule in the DFT code, with a search for lower electronic states (5 atoms): 9 s on 8 vCPUs (AMD EPYC).", "rev-vdW-DF2 single points on 3 structures in the DFT code, with a search for lower electronic states (85 atoms): 1,033 s on 16 vCPUs (AMD EPYC).", "RPBE single points on 3 structures in the DFT code, with a search for lower electronic states (85 atoms): 1,520 s on 16 vCPUs (Intel Xeon).", "r²SCAN+rVV10 force constants by finite differences in the DFT code, 4 runs (80 to 85 atoms): 737 to 2,428 s each on 16 vCPUs (AMD EPYC).", "r²SCAN+rVV10 force constants by finite differences in the DFT code (5 atoms): 70 s on 8 vCPUs (AMD EPYC)."]}